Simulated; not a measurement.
{"formula": "Ra2LuSbO6", "space_group": "Fm-3m", "property": "relaxed structure and formation energy", "method": {"name": "r²SCAN", "program": "dft", "known_error": "On oxides and halides in our tests, it missed measured formation enthalpies by 0.07 eV per atom and volumes by 1% on average."}, "notes": ["A learned potential took the relaxation's first steps, and DFT finished it. No distortion of lower symmetry was looked for, except any that an order of spins or orbitals brings, so the crystal may be unstable against one.", "The values with spin–orbit coupling rest on a further run, with no atom moved. All the others leave it out.", "The hull is built from a list of measured and predicted phases of these elements, in the same method. Most of those were relaxed by a learned potential and then loosely by DFT, which in a few left the potential's cell as it was.", "The formation energy is relative to bcc Ra, hcp Lu (ferromagnetic in r²SCAN, unlike the real metal; the moments lower that metal by about 25 meV per Lu atom), rhombohedral Sb and O₂ molecules.", "Our list of phases has no other structure of this formula, so none was compared.", "Nearly all the compounds of Ra from which the hull is built are copies of like elements' compounds, so a missing competing phase is likelier than usual.", "Radium has no stable isotope, so this crystal is radioactive.", "The gap in r²SCAN is typically 20 to 30% too narrow, by our tests."], "values": {"formation_energy_eV_per_atom": -2.874, "energy_above_hull_meV_per_atom": 0, "cohesive_energy_eV_per_atom": 5.56, "band_gap_eV": 4.0, "gap_is_direct": true, "least_direct_gap_eV": 4.0, "density_g_per_cm3": 9.28, "volume_Å3_per_atom": 15.12, "magnetic_order": "none", "formation_energy_with_spin_orbit_eV_per_atom": -2.867, "band_gap_with_spin_orbit_eV": 3.98, "least_direct_gap_with_spin_orbit_eV": 4.01, "dimensions_of_bonding": 3, "is_polar": false, "nearest_neighbours_Å": {"Sb–O": 2.01, "Lu–O": 2.22, "Ra–O": 2.99}, "neighbours": {"Ra": "12 O at 2.99 Å [RaO₁₂ cuboctahedron]", "Lu": "6 O at 2.22 Å [LuO₆ octahedron]", "Sb": "6 O at 2.01 Å [SbO₆ octahedron]", "O": "1 Sb at 2.01 Å, 1 Lu at 2.22 Å and 4 Ra at 2.99 Å"}, "shortest_distances_of_other_pairs_Å": {"Ra–Lu": 3.66, "Ra–Sb": 3.66}, "lowest_mixture_of_other_formulas": [{"formula": "Ra4Sb2O9", "space_group": "P6_3/mmc", "share_of_atoms": 0.75, "formation_energy_eV_per_atom": -2.391, "structure_is_by_analogy": true}, {"formula": "Lu2O3", "space_group": "Ia-3", "share_of_atoms": 0.25, "formation_energy_eV_per_atom": -3.86, "structure_is_from": "the Materials Project"}], "energy_above_that_mixture_meV_per_atom": -116}, "structure": {"cell": {"a": 8.456}, "sites": [["Ra", "8c", 0.25, 0.25, 0.25], ["Lu", "4a", 0, 0, 0], ["Sb", "4b", 0.5, 0.5, 0.5], ["O", "24e", 0.2622, 0, 0]], "relaxed_in": "r²SCAN", "before_relaxation": {"source": "a guess, made by putting other elements into another crystal's structure, with its cell estimated from like compounds, by learned potentials and a fit to DFT's volumes", "space_group": "Fm-3m", "cell": {"a": 8.507}, "sites": [["Ra", "8c", 0.25, 0.25, 0.25], ["Lu", "4a", 0, 0, 0], ["Sb", "4b", 0.5, 0.5, 0.5], ["O", "24e", 0.2608, 0, 0]]}}, "notes_on_the_results": {"notes": ["Through its 12 O, Ra shares faces with 6 Ra, 4 Lu and 4 Sb, and corners with 12 Ra. Through its 6 O, Lu shares faces with 8 Ra, and corners with 6 Sb. Through its 6 O, Sb shares faces with 8 Ra, and corners with 6 Lu.", "The relaxed crystal is itself among the listed phases, one built by analogy with a form of Ba₂LuSbO₆.", "No moments survive from a start with parallel spins.", "The band gap is direct, at Γ."]}, "run_times": {"relaxation_and_ground_state": ["The learned potential PET-MAD, first guess at the structure, which DFT may not use (10 atoms): 24 s on 4 vCPUs (Intel Xeon).", "r²SCAN single point, 3 runs (10 atoms): from 5 s (7×7×7 k-mesh) to 7 s (4×4×4 k-mesh, spin-polarised) on 4 vCPUs, summing to 18 s.", "r²SCAN relaxation (10 atoms, 4×4×4 k-mesh, 5 steps): 12 s on 4 vCPUs (AMD EPYC).", "r²SCAN single point with band energies, 2 runs (10 atoms, 4×4×4 k-mesh): 6 s (bands at 2 k-points) and 12 s (bands at 32 k-points) on 4 vCPUs (Intel Xeon).", "r²SCAN+SOC single point with band energies (10 atoms, 4×4×4 k-mesh, bands at 7 k-points): 51 s on 4 vCPUs (Intel Xeon).", "Together these used 8.2 vCPU-minutes."]}}